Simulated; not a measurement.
{"formula": "Rb3KOs2O8", "space_group": "P-3m1", "property": "magnetic ground state among collinear orders", "method": {"name": "r²SCAN", "program": "dft", "known_error": "On insulators without a U in our tests, it told rightly whether a magnet has a net moment or is an antiferromagnet in 124 of 135, missed measured ordered moments by 0.4 μB on average, and gave an order to 9 of 22 that really have none. Its competing phases and elements may have used any of our builds. Put on one zero, their energies agreed within 0.13 meV per atom in nine of ten, but about one magnetic run in fifty ended in another state."}, "notes": ["The moments are spins alone, and a site's is that within a sphere whose radius is about 0.4 of its atom's shortest bond. That holds only a third to three quarters of a 4d or 5d ion's spin.", "A label such as O1 counts that element's sites, in the structure's order.", "The values with spin–orbit coupling rest on a further run, with no atom moved and the spins started along c. All the others leave it out.", "With spin–orbit coupling a gap in r²SCAN is usually too narrow, so it needn't be nearer the real one than the gap without.", "The magnetic orders were compared without spin–orbit coupling, which is strong on Os, and can change which is lowest."], "caution": "Some of these results are doubtful; see the notes after them.", "structure": {"cell": {"a": 6.27, "c": 8.114}, "sites": [["Rb", "1a", 0, 0, 0], ["Rb", "2d", "1/3", "2/3", 0.3498], ["K", "1b", 0, 0, 0.5], ["Os", "2d", "1/3", "2/3", 0.8008], ["O", "2d", "1/3", "2/3", 0.0184], ["O", "6i", 0.1819, 0.8181, 0.7102]], "relaxed_in": "r²SCAN", "starting_structure": "a calculated one from the Alexandria database"}, "values": {"magnetic_order": "antiferromagnetic", "kind_of_order_is_decided_in_this_method": true, "net_moment_μB_per_formula_unit": 0.0, "site_moments_μB": {"Os": [0.66, -0.66], "O1": [0.14, -0.14], "O2": [0.18, -0.18]}, "with_spin_orbit": {"sizes_of_spin_moments_μB": {"Os": 0.65, "O": 0.17}}, "without_it_on_the_same_k_points": {"sizes_of_spin_moments_μB": {"Os": 0.66, "O": 0.17}}, "list_of_orders": [{"order": "the ground state's order (spins opposed in 1/3 of the Os–Os pairs at 4.85 Å and 2/3 at 6.08 Å)", "energy_meV_per_magnetic_atom": -3.9}, {"order": "spins opposed in 2/3 of the Os–Os pairs at 4.85 Å and 2/3 at 6.08 Å", "energy_meV_per_magnetic_atom": -3.7}, {"order": "spins opposed in 1/3 of the Os–Os pairs at 4.85 Å and 1/3 at 6.08 Å", "energy_meV_per_magnetic_atom": -3.4}, {"order": "spins opposed in 2/3 of the Os–Os pairs at 4.85 Å and 1/3 at 6.08 Å", "energy_meV_per_magnetic_atom": -3.4}, {"order": "spins opposed in all of the Os–Os pairs at 4.85 Å and all at 6.08 Å", "energy_meV_per_magnetic_atom": -1.2}, {"order": "parallel spins", "energy_meV_per_magnetic_atom": 0}]}, "ground_state": {"method": "r²SCAN", "program": "dft", "energy_above_hull_meV_per_atom": 60}, "notes_on_the_results": {"notes": ["By their coarse meshes of k-points, the list's energies can be several meV off.", "Spins are opposed in 1/3 of the Os–Os pairs at 4.85 Å and in 2/3 at 6.08 Å. The spins form alternating (011) layers, 4.5 Å apart.", "This is the lowest state found from nine collinear starts. The list's distances and energies, per Os, are from rougher runs with fewer k-points, on the structure relaxed from parallel spins. With the full k-points, and relaxed only where that promised a gain, this state lies 3.9 meV per Os below parallel spins. Relaxing this order promised next to no gain, so its structure is the one to which the parallel start relaxed. The list leaves out further states, from −1.6 up.", "Without a U, the gap in r²SCAN of a compound with moments on an open d shell can be several times too narrow."]}}